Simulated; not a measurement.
{"formula": "AgIr3O9", "space_group": "P2_1/m", "property": "Bader charges", "method": {"name": "r²SCAN, with Bader's analysis of the density", "program": "our DFT code", "known_error": "In our tests on over 100 crystals, our DFT code's and VASP's mean charges of an element differed by 0.01 e in the median, and by about 0.3 e at most, in perchlorates, where our DFT code's match a calculation with all the electrons."}, "notes": ["Sites are numbered by element in the order of the structure's list, and are given only where an element's atoms differ by 0.05 e or more.", "A Bader charge is not an oxidation state: in a salt it's usually smaller, and in an alloy it also counts how the atoms share the space.", "Our own script averages the atoms' charges, and gives any maximum of the density on a bond between two like atoms of a non-metal or metalloid to those atoms.", "Electrons between the atoms, as in an electride, count as an atom's unless the density has a maximum there.", "The values leave out spin–orbit coupling.", "The remaining notes are on the crystal's structure and ground state.", "Without a U, r²SCAN can turn an insulating oxide or halide with moments into a metal.", "The magnetic orders were compared without spin–orbit coupling, which is strong on Ir, and can change which is lowest.", "r²SCAN can give a metal moments that are too large, or that the real one lacks, and can choose the wrong order."], "values": {"mean_charges_e": {"Ag": 0.98, "Ir": 2.18, "O": -0.84}, "charges_of_unlike_sites_e": {"Ir1": 2.21, "Ir2": 2.16, "O1": -0.8, "O2": -0.86, "O3": -0.87, "O4": -0.82, "O5": -0.9, "O6": -0.78}, "mean_basin_volumes_Å3": {"Ag": 15.1, "Ir": 11.1, "O": 11.3}}, "structure": {"cell": {"a": 5.209, "b": 7.216, "c": 7.979, "beta": 92.69}, "sites": [["Ag", "2e", 0.0182, 0.25, 0.4672], ["Ir", "2a", 0, 0, 0], ["Ir", "4f", 0.4722, 0.0004, 0.6945], ["O", "2e", 0.1248, 0.25, 0.9829], ["O", "2e", 0.3465, 0.25, 0.6794], ["O", "2e", 0.3975, 0.25, 0.3047], ["O", "4f", 0.1624, 0.5675, 0.7952], ["O", "4f", 0.2717, 0.5382, 0.4785], ["O", "4f", 0.3173, 0.5597, 0.1162]], "relaxed_in": "r²SCAN", "starting_structure": "a calculated one from the Alexandria database"}, "ground_state": {"method": "r²SCAN", "program": "our DFT code", "energy_above_hull_meV_per_atom": 95, "magnetic_order": "antiferromagnetic"}, "notes_on_the_results": {"notes": ["The remaining notes are on the crystal's structure and ground state.", "Spin–orbit coupling takes the ground state's largest spin moment from 0.40 to 0.13 μB."]}, "run_times": {"this_property": ["Our DFT code, r²SCAN single point with Bader charges (26 atoms, 320 k-points, spin-polarised): 7.6 min on 16 vCPUs (Intel Xeon)."]}}